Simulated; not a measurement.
{"formula": "Sr(VO)2(PO4)2·4H2O", "space_group": "Cc", "property": "electric field gradients and quadrupole couplings", "method": {"name": "r²SCAN+U (U = 1 eV on V)", "program": "dft", "known_error": "In our tests on 74 crystals, none a known magnet or with a U, 83 quadrupole couplings lay typically 10% from the measured ones, but small ones can be far off, and in four salts with nearly degenerate d orbitals Fe's Mössbauer splittings were mostly 1.6 to 3 times too large."}, "notes": ["The gradients are for atoms at rest. Vzz is the tensor's principal value of largest size. A coupling is the size of eQVzz/h, for the isotope's tabulated quadrupole moment Q (Stone, IAEA, INDC(NDS)-0833, 2021). A site's number counts its element's sites in the structure's order.", "The gradients are those of the magnetic state, whose order, uneven filling of the orbitals or slight distortion can give a site a gradient or an asymmetry that the structure's symmetry forbids. Where it makes a site's atoms differ, the largest is given. An NQR line leaves out the hyperfine field of that order, which would split it.", "Our tests had no ²H. Where water or a CH₃, NH₃ or NH₄ group turns, a measured coupling is an average, and can be far smaller.", "The remaining notes are on the crystal's structure and ground state.", "r²SCAN+U can choose the wrong magnetic order, or give one to a crystal that really has none.", "A U can give moments to a compound with one d electron that really has none, as it does the metal SrVO₃, and VO₂, whose ions really pair."], "caution": "Some of these results are doubtful; see the notes after them.", "structure": {"cell": {"a": 9.015, "b": 8.996, "c": 12.818, "beta": 100.48}, "sites": [["Sr", "4a", 0.0067, 0.1902, 0.0009], ["V", "4a", 0.1226, 0.1098, 0.7044], ["V", "4a", 0.1484, 0.3853, 0.2925], ["H", "4a", 0.0575, 0.144, 0.4488], ["H", "4a", 0.2254, 0.5014, 0.5004], ["H", "4a", 0.2049, 0.0682, 0.5059], ["H", "4a", 0.1967, 0.3403, 0.5409], ["H", "4a", 0.3415, 0.288, 0.0595], ["H", "4a", 0.2966, 0.3166, 0.9345], ["H", "4a", 0.4176, 0.0039, 0.4323], ["H", "4a", 0.4327, 0.0248, 0.0549], ["P", "4a", 0.386, 0.1403, 0.2455], ["P", "4a", 0.3864, 0.3598, 0.7478], ["O", "4a", -0.002, 0.4619, 0.8169], ["O", "4a", 0.0044, 0.2287, 0.3264], ["O", "4a", 0.0992, 0.0874, 0.5135], ["O", "4a", 0.111, 0.3689, 0.1663], ["O", "4a", 0.1381, 0.1164, 0.8306], ["O", "4a", 0.2136, 0.3957, 0.4786], ["O", "4a", 0.2591, 0.315, 1.0008], ["O", "4a", 0.2588, 0.0533, 0.1765], ["O", "4a", 0.277, 0.2558, 0.6757], ["O", "4a", 0.3053, 0.4561, 0.8186], ["O", "4a", 0.3243, 0.2442, 0.323], ["O", "4a", 0.3886, 0.0404, 0.4977], ["O", "4a", 0.4599, 0.4544, 0.6705], ["O", "4a", 0.4655, 0.2278, 0.167]], "relaxed_in": "r²SCAN+U (U = 1 eV on V)", "starting_structure": "a measured one from the Crystallography Open Database"}, "values": {"sites": {"Sr": {"Vzz_1e21_V_per_m2": 2.35, "asymmetry": 0.38, "isotope": "87Sr", "quadrupole_coupling_size_MHz": 17.4, "highest_NQR_line_MHz": 2.86}, "V1": {"Vzz_1e21_V_per_m2": 6.79, "asymmetry": 0.08, "Vzz_axis": "towards a neighbouring O", "isotope": "51V", "quadrupole_coupling_size_MHz": 8.54, "highest_NQR_line_MHz": 1.83}, "V2": {"Vzz_1e21_V_per_m2": 6.19, "asymmetry": 0.1, "Vzz_axis": "towards a neighbouring O", "isotope": "51V", "quadrupole_coupling_size_MHz": 7.79, "highest_NQR_line_MHz": 1.67}, "H1": {"Vzz_1e21_V_per_m2": 3.15, "asymmetry": 0.11, "isotope": "2H", "quadrupole_coupling_size_MHz": 0.218, "highest_NQR_line_MHz": 0.17}, "H2": {"Vzz_1e21_V_per_m2": 2.95, "asymmetry": 0.13, "isotope": "2H", "quadrupole_coupling_size_MHz": 0.204, "highest_NQR_line_MHz": 0.16}, "H3": {"Vzz_1e21_V_per_m2": 2.97, "asymmetry": 0.12, "isotope": "2H", "quadrupole_coupling_size_MHz": 0.205, "highest_NQR_line_MHz": 0.16}, "H4": {"Vzz_1e21_V_per_m2": 3.66, "asymmetry": 0.11, "isotope": "2H", "quadrupole_coupling_size_MHz": 0.253, "highest_NQR_line_MHz": 0.196}, "H5": {"Vzz_1e21_V_per_m2": 3.14, "asymmetry": 0.12, "isotope": "2H", "quadrupole_coupling_size_MHz": 0.217, "highest_NQR_line_MHz": 0.169}, "H6": {"Vzz_1e21_V_per_m2": 3.94, "asymmetry": 0.1, "isotope": "2H", "quadrupole_coupling_size_MHz": 0.272, "highest_NQR_line_MHz": 0.211}, "H7": {"Vzz_1e21_V_per_m2": 3.46, "asymmetry": 0.14, "isotope": "2H", "quadrupole_coupling_size_MHz": 0.239, "highest_NQR_line_MHz": 0.187}, "H8": {"Vzz_1e21_V_per_m2": 4.15, "asymmetry": 0.1, "isotope": "2H", "quadrupole_coupling_size_MHz": 0.287, "highest_NQR_line_MHz": 0.223}, "P1": {"Vzz_1e21_V_per_m2": 0.65, "asymmetry": 0.34}, "P2": {"Vzz_1e21_V_per_m2": 0.42, "asymmetry": 0.48}, "O1": {"Vzz_1e21_V_per_m2": 9.36, "asymmetry": 0.38, "isotope": "17O", "quadrupole_coupling_size_MHz": 5.8, "highest_NQR_line_MHz": 1.69}, "O2": {"Vzz_1e21_V_per_m2": 9.19, "asymmetry": 0.53, "isotope": "17O", "quadrupole_coupling_size_MHz": 5.69, "highest_NQR_line_MHz": 1.62}, "O3": {"Vzz_1e21_V_per_m2": -12.2, "asymmetry": 0.75, "isotope": "17O", "quadrupole_coupling_size_MHz": 7.54, "highest_NQR_line_MHz": 2.08}, "O4": {"Vzz_1e21_V_per_m2": -2.27, "asymmetry": 0.12, "isotope": "17O", "quadrupole_coupling_size_MHz": 1.4, "highest_NQR_line_MHz": 0.42}, "O5": {"Vzz_1e21_V_per_m2": -2.06, "asymmetry": 0.04, "isotope": "17O", "quadrupole_coupling_size_MHz": 1.28, "highest_NQR_line_MHz": 0.383}, "O6": {"Vzz_1e21_V_per_m2": -12.9, "asymmetry": 0.77, "isotope": "17O", "quadrupole_coupling_size_MHz": 8.01, "highest_NQR_line_MHz": 2.2}, "O7": {"Vzz_1e21_V_per_m2": -12.6, "asymmetry": 0.9, "isotope": "17O", "quadrupole_coupling_size_MHz": 7.78, "highest_NQR_line_MHz": 2.09}, "O8": {"Vzz_1e21_V_per_m2": 9.47, "asymmetry": 0.41, "isotope": "17O", "quadrupole_coupling_size_MHz": 5.86, "highest_NQR_line_MHz": 1.7}, "O9": {"Vzz_1e21_V_per_m2": 9.35, "asymmetry": 0.43, "isotope": "17O", "quadrupole_coupling_size_MHz": 5.79, "highest_NQR_line_MHz": 1.68}, "O10": {"Vzz_1e21_V_per_m2": 9.3, "asymmetry": 0.39, "isotope": "17O", "quadrupole_coupling_size_MHz": 5.76, "highest_NQR_line_MHz": 1.68}, "O11": {"Vzz_1e21_V_per_m2": 9.22, "asymmetry": 0.48, "isotope": "17O", "quadrupole_coupling_size_MHz": 5.71, "highest_NQR_line_MHz": 1.65}, "O12": {"Vzz_1e21_V_per_m2": -13.8, "asymmetry": 0.79, "isotope": "17O", "quadrupole_coupling_size_MHz": 8.54, "highest_NQR_line_MHz": 2.34}, "O13": {"Vzz_1e21_V_per_m2": 9.32, "asymmetry": 0.44, "isotope": "17O", "quadrupole_coupling_size_MHz": 5.77, "highest_NQR_line_MHz": 1.67}, "O14": {"Vzz_1e21_V_per_m2": 9.15, "asymmetry": 0.45, "isotope": "17O", "quadrupole_coupling_size_MHz": 5.66, "highest_NQR_line_MHz": 1.64}}}, "ground_state": {"method": "r²SCAN+U", "program": "dft", "energy_above_hull_meV_per_atom": 0, "magnetic_order": "ferromagnetic", "kind_of_order_is_decided_in_this_method": false}, "notes_on_the_results": {"notes": ["By Löwdin's projections, V1's d orbitals hold 3.19 electrons, and dxy + dx²−y² − (dxz + dyz)/2 − dz² is +0.34, with z along the axis of Vzz; V2's d orbitals hold 3.18 electrons, and dxy + dx²−y² − (dxz + dyz)/2 − dz² is +0.34, with z along the axis of Vzz. These counts move charge from anions to cations, so they compare only between sites with like neighbours, and to about 0.03 electron. A positive imbalance makes Vzz more positive, but uneven p orbitals, which aren't counted, often outweigh it.", "Where the asymmetry is near 1, Vzz's sign and axis say little.", "The remaining notes are on the crystal's structure and ground state.", "The magnetic order is undecided, since the lowest states are too close to rank with confidence.", "The gap depends on the order: in r²SCAN+U and on the same k-points, another state, with opposed spins and no net moment, has a gap that is 0.23 eV wider.", "The electrons with a U may settle in several states, and this is the lowest that a search found in this cell."]}, "run_times": {"this_property": ["r²SCAN+U single point with electric field gradients (54 atoms, 72 k-points, spin-polarised): 88 s on 16 vCPUs (AMD EPYC).", "r²SCAN+U single point (54 atoms, 72 k-points, spin-polarised): 2.1 min on 16 vCPUs (AMD EPYC).", "Together these used 58 vCPU-minutes."]}}